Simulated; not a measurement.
{"formula": "TaCr2", "space_group": "Fd-3m", "property": "core-level shift in X-ray photoemission", "of": {"line": "Cr 2p", "reference": "chromium, in space group 229"}, "method": {"name": "r²SCAN without spin–orbit coupling, with a core electron lifted to the Fermi level on one atom in a supercell of 48 atoms, and the valence electrons relaxed (ΔSCF). Our own script subtracts the reference crystal's result", "program": "VASP 6.6.1", "known_error": "In our tests on 43 lines of metals it missed the measured shifts by 0.3 eV on average, and Pd's and Pt's in intermetallics were about 0.6 too high."}, "notes": ["A positive shift is a higher binding energy than the reference's. The initial-state part is from the level's depth in the ground state, and the screening part is positive where the hole is screened less well than in the reference. Satellites, vibrations and surfaces are left out.", "The level's depth is from the crystal's own cell, and the screening part from two runs of the supercell with the same settings, with the hole and without. There the hole's atom is a species of its own, and the others may have softer PAW files.", "The reference was calculated at its measured structure.", "The remaining notes are on the crystal's structure and ground state.", "r²SCAN puts the magnetic metals Cr, Fe and Co too low in energy beside many of their compounds, so one that has been made can seem unstable, most of all where that element is among its competing phases."], "values": {"binding_energy_from_the_fermi_level_eV": 574.11, "binding_energy_shift_eV": -0.15, "initial_state_part_eV": -0.15, "screening_part_eV": -0.01, "counted_from": "the Fermi level", "reference_counted_from": "the Fermi level"}, "structure": {"origin_choice": 2, "cell": {"a": 6.893}, "sites": [["Ta", "8a", 0.125, 0.125, 0.125], ["Cr", "16d", 0.5, 0.5, 0.5]], "relaxed_in": "r²SCAN", "starting_structure": "a calculated one from the Materials Project"}, "ground_state": {"method": "r²SCAN", "program": "our DFT code", "energy_above_hull_meV_per_atom": 60, "magnetic_order": "none"}, "run_times": {"this_property": ["VASP, r²SCAN ground state with its core levels, 2 runs: 15 s (1 atom, 26×26×26 k-mesh) and 42 s (6 atoms, 10×10×10 k-mesh) on 16 vCPUs (Intel Xeon).", "VASP, r²SCAN ΔSCF core-level binding energy from a ground state and a core-hole run, 2 runs (4×4×4 k-mesh): 8.5 min (32 atoms) and 66 min (48 atoms) on 16 vCPUs.", "Together these used 20 vCPU-hours.", "Its runs, timed or not, include those on its reference."]}}